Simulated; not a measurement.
{"formula": "Pd(SO4)2", "space_group": "C2/m", "property": "surface energy and band edges", "of": {"face": "(1 1 0)", "termination": "O, with O at 0.30 Å and S at 0.81 Å beneath it as cut"}, "method": {"name": "r²SCAN+rVV10 on a slab, with HSE06 for the band edges that are marked so", "program": "dft", "known_error": "In our tests on ten faces, ionisation energies were on average 0.4 eV off in HSE06 and 0.8 in r²SCAN, and up to 1.1 and 1.7 too low (MgO), and seven faces' affinities 0.3 and 0.4 eV off on average, and up to 0.9 and 1.2; the surface energy is untested."}, "notes": ["Layers, chains or molecules can stay where the learned potential left them, with forces under the limit, so the outer atoms' moves are unsure.", "The cut breaks no bond between nearest neighbours.", "The slab is bare and stoichiometric. A learned potential (PET-OMat) chose its cut and starting positions, from which r²SCAN+rVV10 relaxed it, with its middle held. A reconstruction may have been missed.", "The remaining notes are on the crystal's structure and ground state.", "In our tests on compounds of Rh, Ir, Pd, Pt or Au with oxygen or a halogen, the gap in r²SCAN+rVV10 was typically 30 to 50% narrower than HSE06's, which may itself be too wide."], "caution": "The crystal's structure or ground state is in some doubt; see the notes after the results.", "structure": {"cell": {"a": 9.518, "b": 6.59, "c": 4.55, "beta": 100.8}, "sites": [["Pd", "2a", 0, 0, 0], ["S", "4i", 0.1966, 0, 0.6576], ["O", "4i", 0.1748, 0, 0.321], ["O", "4i", 0.3467, 0, 0.7636], ["O", "8j", 0.115, 0.1754, 0.7654]], "relaxed_in": "r²SCAN+rVV10", "starting_structure": "a calculated one from the Alexandria database", "slab": {"atoms": 33, "thickness_A": 16.2, "surface_cell": {"a": 4.55, "b": 5.79, "gamma": 81.1}}}, "values": {"surface_energy_J_per_m2": 0.11, "ionisation_energy_eV": 8.79, "electron_affinity_eV": 7.2, "ionisation_energy_hse06_eV": 9.83, "electron_affinity_hse06_eV": 7.01, "gap_at_face_eV": 1.58, "tensile_surface_stress_averaged_over_directions_N_per_m": 0.1, "outer_atoms_move_out_from_slab_middle_A": {"O": 0.04}}, "ground_state": {"method": "r²SCAN+rVV10", "program": "dft", "energy_above_hull_meV_per_atom": 0, "magnetic_order": "none"}, "notes_on_the_results": {"notes": ["The remaining notes are on the crystal's structure and ground state.", "The crystal's relaxation moved far from the starting structure.", "Learned potentials relaxed some other structures of this formula and put them higher, and DFT didn't calculate them, so one may still be lower."]}, "run_times": {"this_property": ["The learned potential PET-OMat, first guess at the structure, which DFT may not use (11 atoms): 11 s on 4 vCPUs (AMD EPYC).", "The learned potential PET-OMat, screening and relaxations of candidate slabs, 3 runs (at most 128 atoms): from 96 s (1 face) to 4.2 min (13 faces) on 16 vCPUs (AMD EPYC), summing to 7.5 min.", "r²SCAN+rVV10 relaxation in a fixed cell, 6 runs (cell with vacuum): from 13 s (33 atoms, 12 k-points, 6 steps) to 43 s (44 atoms, 8 k-points, 6 steps) on 16 vCPUs, summing to 2.1 min.", "r²SCAN+rVV10 single point, 7 runs (cell with vacuum): from 8 s (22 atoms, 20 k-points) to 23 s (55 atoms, 20 k-points) on 16 vCPUs (AMD EPYC), summing to 1.8 min.", "r²SCAN+rVV10 single point, 5 runs: from 12 s (11 atoms, 100 k-points) to 20 s (33 atoms, 6 k-points, cell with vacuum) on 4 vCPUs (AMD EPYC), summing to 71 s.", "r²SCAN+rVV10 single point with band energies, 3 runs (cell with vacuum): from 24 s (33 atoms, 20 k-points, bands at 38 k-points) to 36 s (66 atoms, 15 k-points, bands at 22 k-points) on 16 vCPUs (AMD EPYC), summing to 94 s.", "r²SCAN+rVV10 single point with band energies, 2 runs (11 atoms, bands at 1 k-point): 6 s (64 k-points) and 7 s (60 k-points) on 4 vCPUs (AMD EPYC).", "HSE06 single point with band energies (11 atoms, 64 k-points, bands at 3 k-points): 15 s on 16 vCPUs (AMD EPYC).", "HSE06 single point, 3 runs (cell with vacuum): from 21 s (22 atoms, 9 k-points) to 38 s (44 atoms, 6 k-points) on 16 vCPUs (AMD EPYC), summing to 84 s.", "Together these used 4.0 vCPU-hours.", "These runs were for 3 cuts of its faces together."]}}